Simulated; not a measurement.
{"formula": "Fr3FeF6", "space_group": "Fm-3m", "property": "magnetic ground state among collinear orders", "method": {"name": "r²SCAN+U (U = 2.5 eV on Fe)", "program": "dft", "known_error": "On oxides and halides with a U in our tests, it told rightly whether a magnet has a net moment or is an antiferromagnet in 158 of 184, missed measured ordered moments by 0.3 μB on average, and gave an order to 10 of 11 that really have none."}, "notes": ["The moments are spins alone, and a site's is that within a sphere whose radius is about 0.4 of its atom's shortest bond.", "The values with spin–orbit coupling rest on a further run, with no atom moved and the spins started along c. All the others leave it out.", "Nearly all the compounds of Fr from which the hull is built are copies of like elements' compounds, so a missing competing phase is likelier than usual.", "In our tests on five chlorides and bromides, the gap in r²SCAN with a U was up to 1.5 eV too narrow. We have tested no fluoride, whose gap may be several eV too narrow."], "caution": "Some of these results are doubtful; see the notes after them.", "values": {"magnetic_order": "antiferromagnetic", "kind_of_order_is_decided_in_this_method": true, "net_moment_μB_per_formula_unit": 0.0, "site_moments_μB": {"Fe": [4.1, -4.1], "F": [0.09, -0.09]}, "with_spin_orbit": {"sizes_of_spin_moments_μB": {"Fe": 4.09}}, "without_it_on_the_same_k_points": {"sizes_of_spin_moments_μB": {"Fe": 4.09}}, "list_of_orders": [{"order": "the ground state's order (spins opposed in half of the Fe–Fe pairs at 6.82 Å)", "energy_meV_per_magnetic_atom": -1.5}, {"order": "parallel spins", "energy_meV_per_magnetic_atom": 0}, {"order": "spins opposed in 2/3 of the Fe–Fe pairs at 6.82 Å", "energy_meV_per_magnetic_atom": 0.2}, {"order": "no moments", "energy_meV_per_magnetic_atom": 3529}]}, "structure": {"cell": {"a": 9.639}, "sites": [["Fr", "4a", 0, 0, 0], ["Fr", "8c", 0.25, 0.25, 0.25], ["Fe", "4b", 0.5, 0.5, 0.5], ["F", "24e", 0.298, 0, 0]], "relaxed_in": "r²SCAN+U (U = 2.5 eV on Fe)", "starting_structure": "a guess, made by putting other elements into another crystal's structure, with its cell estimated from like compounds, by learned potentials and a fit to DFT's volumes"}, "ground_state": {"method": "r²SCAN+U", "program": "dft", "energy_above_hull_meV_per_atom": 0}, "notes_on_the_results": {"notes": ["By their coarse meshes of k-points, the list's energies can be several meV off.", "Spins are opposed in half of the Fe–Fe pairs at 6.82 Å and in all at 9.64 Å. The spins form alternating (111) layers, 5.6 Å apart. With its spins parallel, the net moment is 5.00 μB per formula unit, which counts the spin outside the spheres too.", "This is the lowest state found from four collinear starts. The list's distances and energies, per Fe, are from rougher runs with fewer k-points, on the structure relaxed from parallel spins. With the full k-points, and relaxed only where that promised a gain, this state lies 0.6 meV per Fe below parallel spins. Relaxing this order promised next to no gain, so its structure is the one to which the parallel start relaxed. In the list, the state at +3529 is a metal."]}}